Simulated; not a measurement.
{"material": "amorphous Hf₀.₆P₀.₄O₂.₂ on GaN", "family": "amorphous insulators on GaN and silicon carbide", "design": {"channel": "GaN", "host": "Hf", "guest": "P", "share": 0.4, "nitrogen": 0}, "what": "one cell of amorphous Hf₀.₆P₀.₄O₂.₂", "formula": "Hf18O66P12", "method": "Quenched from the melt with the learned potential PET-MAD, which also gave the vibrations, and relaxed with its cell in r²SCAN (our DFT code). The gap with vibrations is from one snapshot, so its difference from the gap at rest is noisy. A gap is at Γ. It passes over one filled level for every 20 anions, and up to as many empty ones that are spread over fewer than ten atoms. The optical permittivity is from r²SCAN in VASP.", "check_against_measurements": {"summary": "Barriers for holes were compared with 18 photoemission values from three groups, mostly of simple oxides on GaN. A change of insulator within one group's values was 0.63 eV off, against 1.03 eV for predicting no change, but among the metal oxides alone it was hardly better than predicting no change. Barriers for electrons failed the same check (1.6 eV off, no better than no change), and oxynitrides, the interface's own dipole and the other properties are unchecked.", "properties": {"barrier for holes": {"bar": "missed, with an error in a change of 0.63 eV, where 0.5 was allowed and predicting no change gives 1.03", "least_change_taken_as_resolved": "0.65 eV"}}, "failed": {"barrier for electrons": "an error in a change of 1.63 eV, against a bar of 0.50 and 1.60 for predicting no change"}}, "known_limit": "Against 12 measured cases on GaN and SiC, ten of this method's conduction edges were within about 0.8 eV, as often high as low. MgO's was about 3 eV too low, and that of an oxide of Al and Ti 1.5 eV too high. So a change in the barrier for electrons between insulators was no better than predicting none.", "caveats": ["By our own rule, a cell is partly crystallised if its cations' strongest Bragg peak is over half a perfect crystal's. Glassy ones have 0.15 to 0.4 of it, and some lie between.", "The hybrid's gaps of these glasses can miss those of real films by about 2 eV either way. Silica's is 9.9 eV against a measured 8.9 (Afanas'ev and Stesmans, 2000), and MgO's barriers on GaN are 2.3 eV for holes and 0.1 for electrons, against a measured 1.2 and 2.8 (Supardan and colleagues, 2019)."], "quench_ps": 13.8, "partly_crystallised": false, "density_g_cm3": 5.361, "optical_permittivity_zz": 2.967, "gap_ev": {"r2scan": 5.144, "hse06": 6.275, "dielectric_dependent_pbe0": 7.887, "dielectric_dependent_pbe0_with_vibrations": 7.522}, "cations": {"Hf": {"anions_around": 6.167, "median_bond_angstrom": 2.104}, "P": {"anions_around": 4.0, "median_bond_angstrom": 1.533}}, "largest_force_left_ev_angstrom": 0.046, "structure_from_learned_potential": {"lattice_angstrom": [[11.294, 0.0, 0.0], [0.0, 11.294, 0.0], [0.0, 0.0, 11.294]], "sites_fractional": [["P", 0.3831, 0.617, 0.8267], ["Hf", 0.0449, 0.9951, 0.5205], ["O", 0.3387, 0.0997, 0.2544], ["Hf", 0.2792, 0.4036, 0.3063], ["O", 0.0186, 0.3142, 0.6872], ["O", 0.3499, 0.1675, 0.7768], ["O", 0.0263, 0.5468, 0.7843], ["Hf", 0.8386, 0.194, 0.443], ["O", 0.2304, 0.235, 0.3853], ["O", 0.0238, 0.2516, 0.9517], ["O", 0.6286, 0.9546, 0.5685], ["O", 0.9228, 0.7202, 0.6991], ["Hf", 0.0986, 0.289, 0.5323], ["O", 0.1355, 0.6828, 0.6432], ["O", 0.3925, 0.7353, 0.2311], ["O", 0.2771, 0.6189, 0.9186], ["O", 0.352, 0.628, 0.697], ["O", 0.641, 0.4197, 0.5267], ["O", 0.4223, 0.4833, 0.841], ["O", 0.541, 0.1804, 0.9634], ["Hf", 0.2757, 0.0313, 0.6751], ["O", 0.9967, 0.6818, 0.3412], ["P", 0.2165, 0.1173, 0.3121], ["O", 0.0384, 0.6579, 0.091], ["P", 0.7345, 0.6655, 0.4002], ["O", 0.705, 0.3046, 0.3182], ["P", 0.9301, 0.7956, 0.3146], ["O", 0.8648, 0.0576, 0.5658], ["O", 0.4362, 0.7412, 0.4539], ["O", 0.2052, 0.8996, 0.5728], ["Hf", 0.2934, 0.7495, 0.5717], ["P", 0.3714, 0.6804, 0.3519], ["P", 0.0848, 0.5392, 0.1253], ["P", 0.6374, 0.3271, 0.6266], ["O", 0.319, 0.1344, 0.0202], ["O", 0.6834, 0.3602, 0.7491], ["O", 0.4328, 0.8519, 0.6505], ["P", 0.5565, 0.4767, 0.0625], ["O", 0.45, 0.3344, 0.2996], ["O", 0.7604, 0.1463, 0.8287], ["O", 0.4631, 0.7129, 0.8749], ["Hf", 0.7418, 0.0402, 0.6913], ["Hf", 0.361, 0.3336, 0.7324], ["P", 0.712, 0.2078, 0.2174], ["O", 0.2944, 0.9546, 0.8291], ["O", 0.0099, 0.1524, 0.4362], ["O", 0.6222, 0.4769, 0.1785], ["Hf", 0.0614, 0.8385, 0.046], ["O", 0.1396, 0.4357, 0.4137], ["O", 0.073, 0.0077, 0.0108], ["O", 0.2681, 0.3235, 0.1445], ["O", 0.7937, 0.7594, 0.3049], ["O", 0.4255, 0.053, 0.5756], ["P", 0.0204, 0.6224, 0.6723], ["P", 0.5098, 0.961, 0.6306], ["O", 0.9627, 0.8538, 0.1975], ["O", 0.0167, 0.9227, 0.6948], ["O", 0.122, 0.1425, 0.216], ["O", 0.1065, 0.4663, 0.0114], ["O", 0.9737, 0.5548, 0.5671], ["O", 0.59, 0.1496, 0.2051], ["Hf", 0.0633, 0.3757, 0.8382], ["O", 0.4628, 0.5771, 0.0609], ["Hf", 0.6829, 0.2674, 0.9208], ["Hf", 0.5872, 0.4525, 0.3527], ["O", 0.1426, 0.1252, 0.6132], ["O", 0.2189, 0.5415, 0.1725], ["O", 0.463, 0.3719, 0.0571], ["O", 0.9223, 0.348, 0.4585], ["O", 0.6097, 0.6348, 0.3552], ["O", 0.0085, 0.4722, 0.2128], ["O", 0.8113, 0.8951, 0.769], ["O", 0.9815, 0.8124, 0.8878], ["O", 0.2299, 0.8156, 0.0585], ["O", 0.7942, 0.542, 0.3698], ["Hf", 0.4309, 0.2104, 0.1469], ["Hf", 0.9723, 0.5086, 0.3928], ["Hf", 0.2989, 0.4575, 0.0097], ["O", 0.951, 0.8826, 0.415], ["O", 0.8034, 0.1252, 0.2758], ["O", 0.2493, 0.3553, 0.6112], ["O", 0.7493, 0.2536, 0.0947], ["O", 0.5066, 0.2947, 0.6399], ["O", 0.5514, 0.0092, 0.7577], ["O", 0.6418, 0.4542, 0.9623], ["Hf", 0.1397, 0.1575, 0.0417], ["Hf", 0.4268, 0.0396, 0.9057], ["O", 0.4668, 0.9142, 0.0222], ["Hf", 0.3912, 0.7636, 0.0487], ["O", 0.7062, 0.2146, 0.5813], ["P", 0.9359, 0.8432, 0.7648], ["O", 0.2436, 0.6832, 0.4027], ["O", 0.4033, 0.5419, 0.3459], ["O", 0.7511, 0.7107, 0.5199], ["O", 0.2379, 0.3575, 0.8733], ["O", 0.1811, 0.0122, 0.385]]}, "structure_after_r2scan": {"lattice_angstrom": [[11.303, -0.159, 0.068], [-0.159, 11.611, 0.22], [0.068, 0.22, 10.959]], "sites_fractional": [["P", 0.3846, 0.6217, 0.8168], ["Hf", 0.0365, 0.997, 0.522], ["O", 0.3381, 0.1027, 0.2561], ["Hf", 0.2855, 0.4025, 0.3146], ["O", 0.0514, 0.3308, 0.6865], ["O", 0.3451, 0.1692, 0.7711], ["O", 0.0193, 0.5529, 0.7971], ["Hf", 0.8371, 0.1959, 0.4438], ["O", 0.2257, 0.2326, 0.3788], ["O", 0.0218, 0.2482, 0.9469], ["O", 0.6263, 0.9632, 0.5609], ["O", 0.9121, 0.7196, 0.7037], ["Hf", 0.1053, 0.2824, 0.5276], ["O", 0.125, 0.691, 0.6444], ["O", 0.3995, 0.7248, 0.2234], ["O", 0.2817, 0.6206, 0.9173], ["O", 0.3444, 0.6402, 0.6869], ["O", 0.6174, 0.4062, 0.5381], ["O", 0.4218, 0.4928, 0.8269], ["O", 0.5335, 0.1767, 0.9716], ["Hf", 0.276, 0.034, 0.6668], ["O", 0.997, 0.6773, 0.3531], ["P", 0.2131, 0.1196, 0.3057], ["O", 0.0476, 0.6521, 0.09], ["P", 0.732, 0.6556, 0.4086], ["O", 0.7096, 0.3098, 0.3172], ["P", 0.9324, 0.7877, 0.3253], ["O", 0.8595, 0.0595, 0.5697], ["O", 0.4358, 0.742, 0.4513], ["O", 0.1968, 0.9052, 0.5716], ["Hf", 0.2833, 0.7596, 0.5638], ["P", 0.3738, 0.6761, 0.3518], ["P", 0.0899, 0.536, 0.1293], ["P", 0.6578, 0.3263, 0.6433], ["O", 0.3138, 0.1334, 0.0199], ["O", 0.746, 0.3664, 0.7367], ["O", 0.4203, 0.8693, 0.6377], ["P", 0.5628, 0.4774, 0.0496], ["O", 0.455, 0.3396, 0.3023], ["O", 0.7465, 0.1428, 0.833], ["O", 0.467, 0.7158, 0.8608], ["Hf", 0.7345, 0.0359, 0.6989], ["Hf", 0.3659, 0.3312, 0.7294], ["P", 0.709, 0.2162, 0.2157], ["O", 0.2901, 0.9591, 0.8274], ["O", 0.0062, 0.1551, 0.4333], ["O", 0.6264, 0.4769, 0.1698], ["Hf", 0.0638, 0.8294, 0.0468], ["O", 0.1381, 0.4337, 0.4175], ["O", 0.0693, 0.9957, 0.0031], ["O", 0.2799, 0.3303, 0.1473], ["O", 0.7966, 0.7504, 0.3124], ["O", 0.4291, 0.068, 0.5636], ["P", 0.0109, 0.6272, 0.6799], ["P", 0.5056, 0.9727, 0.6198], ["O", 0.9696, 0.8459, 0.2033], ["O", 0.0059, 0.9193, 0.6989], ["O", 0.1237, 0.1451, 0.2034], ["O", 0.1116, 0.4631, 0.0161], ["O", 0.9654, 0.5568, 0.5768], ["O", 0.5859, 0.1595, 0.2138], ["Hf", 0.0635, 0.3847, 0.8466], ["O", 0.4684, 0.5722, 0.0506], ["Hf", 0.6722, 0.271, 0.9083], ["Hf", 0.5909, 0.4487, 0.3513], ["O", 0.1361, 0.121, 0.6166], ["O", 0.2225, 0.5375, 0.1774], ["O", 0.4703, 0.3721, 0.0434], ["O", 0.9222, 0.344, 0.47], ["O", 0.6102, 0.6265, 0.3559], ["O", 0.0059, 0.4731, 0.2189], ["O", 0.7991, 0.8887, 0.7735], ["O", 0.9656, 0.8053, 0.897], ["O", 0.2327, 0.8118, 0.0526], ["O", 0.7913, 0.536, 0.3813], ["Hf", 0.4309, 0.2142, 0.1414], ["Hf", 0.9709, 0.5045, 0.4038], ["Hf", 0.3057, 0.4584, 0.0083], ["O", 0.9497, 0.8732, 0.4257], ["O", 0.8011, 0.1354, 0.2717], ["O", 0.2841, 0.3396, 0.5809], ["O", 0.7407, 0.2633, 0.086], ["O", 0.5477, 0.2945, 0.7288], ["O", 0.5439, 0.0122, 0.7531], ["O", 0.6468, 0.4584, 0.9449], ["Hf", 0.1341, 0.1434, 0.025], ["Hf", 0.4221, 0.0409, 0.9076], ["O", 0.4656, 0.91, 0.0156], ["Hf", 0.3917, 0.7591, 0.0386], ["O", 0.7006, 0.213, 0.5847], ["P", 0.9227, 0.8379, 0.77], ["O", 0.2432, 0.6844, 0.3975], ["O", 0.4012, 0.542, 0.3558], ["O", 0.7413, 0.6956, 0.5324], ["O", 0.2411, 0.3629, 0.8671], ["O", 0.1697, 0.0162, 0.3809]]}, "run_times": ["r²SCAN and HSE06 on the channel's crystal in our DFT code (4 atoms): 11 s on 16 vCPUs (Intel Xeon).", "melt, quench and vibrations of the glass with PET-MAD, 6 runs (96 atoms): 1,953 to 2,842 s each on 4 vCPUs (AMD EPYC).", "r²SCAN relaxation of the glass in our DFT code, 6 runs (96 atoms): 174 to 412 s each on 16 vCPUs (AMD EPYC, Intel Xeon).", "levels of the glass in our DFT code, once with HSE06 and twice with dielectric-dependent PBE0, 6 runs (96 atoms): 383 to 641 s each on 16 vCPUs (AMD EPYC, Intel Xeon).", "melt and quench of the insulator on the channel with PET-MAD, 10 runs (289 atoms): 849 to 1,989 s each on 16 vCPUs (AMD EPYC, Intel Xeon).", "r²SCAN relaxation of the stack in our DFT code, 10 runs (379 atoms): 580 to 1,267 s each on 16 vCPUs (Intel Xeon)."]}